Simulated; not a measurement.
{"formula": "Ca6GaN5", "space_group": "P6_3/mcm", "property": "electric field gradients and quadrupole couplings", "method": {"name": "r²SCAN", "program": "dft", "known_error": "In our tests on 74 crystals, 83 quadrupole couplings of various elements lay typically 10% from the measured ones, and within 25% four times in five, though small ones can be far off."}, "notes": ["The gradients are for atoms at rest. Vzz is the tensor's principal value of largest size. A coupling is the size of eQVzz/h, for the isotope's tabulated quadrupole moment Q (Stone, IAEA, INDC(NDS)-0833, 2021). A site's number counts its element's sites in the structure's order."], "structure": {"cell": {"a": 6.287, "c": 12.131}, "sites": [["Ca", "12k", 0.4099, 0, 0.1228], ["Ga", "2a", 0, 0, 0.25], ["N", "4d", "1/3", "2/3", 0], ["N", "6g", 0.7036, 0, 0.25]], "relaxed_in": "r²SCAN", "starting_structure": "a calculated one from the Materials Project"}, "values": {"sites": {"Ca": {"Vzz_1e21_V_per_m2": 2.98, "asymmetry": 0.57, "isotope": "43Ca", "quadrupole_coupling_size_MHz": 2.94, "highest_NQR_line_MHz": 0.609}, "Ga": {"Vzz_1e21_V_per_m2": 22.4, "asymmetry": 0.0, "Vzz_axis": "along c", "isotope": "69Ga", "quadrupole_coupling_size_MHz": 92.5, "highest_NQR_line_MHz": 46.2}, "N1": {"Vzz_1e21_V_per_m2": -1.33, "asymmetry": 0.0, "isotope": "14N", "quadrupole_coupling_size_MHz": 0.658, "highest_NQR_line_MHz": 0.493}, "N2": {"Vzz_1e21_V_per_m2": -2.16, "asymmetry": 0.51, "isotope": "14N", "quadrupole_coupling_size_MHz": 1.07, "highest_NQR_line_MHz": 0.939}}}, "ground_state": {"method": "r²SCAN", "program": "dft", "energy_above_hull_meV_per_atom": 0, "magnetic_order": "none"}, "notes_on_the_results": {"notes": ["By Löwdin's projections, Ga's p orbital along the axis of Vzz holds 0.61 electrons, and the two across it 0.60 each on average. These counts move charge from anions to cations, so they compare only between sites with like neighbours, and to about 0.03 electron. In our tests an imbalance of under 0.2 electron followed the gradient poorly.", "The remaining notes are on the crystal's structure and ground state.", "At its size, the gap in r²SCAN is typically 20 to 40% too narrow, by our tests, and can be under half the real one."]}, "run_times": {"this_property": ["r²SCAN single point with electric field gradients (24 atoms, 108 k-points): 14 s on 4 vCPUs (AMD EPYC).", "r²SCAN single point (24 atoms, 108 k-points): 22 s on 4 vCPUs (AMD EPYC).", "Together these used 2.4 vCPU-minutes."]}}